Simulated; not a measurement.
{"formula": "Ca2Cu2HfS5", "space_group": "C2/m", "property": "Bader charges", "method": {"name": "r²SCAN, with Bader's analysis of the density", "program": "our DFT code", "known_error": "In our tests on over 100 crystals, our DFT code's and VASP's mean charges of an element differed by 0.01 e in the median, and by about 0.3 e at most, in perchlorates, where our DFT code's match a calculation with all the electrons."}, "notes": ["Sites are numbered by element in the order of the structure's list, and are given only where an element's atoms differ by 0.05 e or more.", "A Bader charge is not an oxidation state: in a salt it's usually smaller, and in an alloy it also counts how the atoms share the space.", "Our own script averages the atoms' charges, and gives any maximum of the density on a bond between two like atoms of a non-metal or metalloid to those atoms.", "The values leave out spin–orbit coupling.", "The remaining notes are on the crystal's structure and ground state.", "r²SCAN puts Cu's and Ag's filled d levels too high, so such a compound's gap is typically 0.6 to 1.1 eV too narrow, and can close."], "values": {"mean_charges_e": {"Ca": 1.54, "Cu": 0.47, "Hf": 2.22, "S": -1.25}, "charges_of_unlike_sites_e": {"S1": -1.3, "S2": -1.21, "S3": -1.26}, "mean_basin_volumes_Å3": {"Ca": 13.5, "Cu": 12.7, "Hf": 12.2, "S": 25.7}}, "structure": {"cell": {"a": 12.538, "b": 3.761, "c": 9.156, "beta": 116.61}, "sites": [["Ca", "4i", 0.1669, 0, 0.7069], ["Cu", "4i", 0.4364, 0, 0.7011], ["Hf", "2a", 0, 0, 0], ["S", "2d", 0, 0.5, 0.5], ["S", "4i", 0.1654, 0, 0.2931], ["S", "4i", 0.3837, 0, 0.0624]], "relaxed_in": "r²SCAN", "starting_structure": "a calculated one, made by putting other elements into a structure from the Materials Project or the Crystallography Open Database and relaxing it with the learned potential PET-OMat"}, "ground_state": {"method": "r²SCAN", "program": "our DFT code", "energy_above_hull_meV_per_atom": 18, "magnetic_order": "none"}, "run_times": {"this_property": ["Our DFT code, r²SCAN single point with Bader charges (10 atoms, 216 k-points): 23 s on 4 vCPUs (AMD EPYC)."]}}